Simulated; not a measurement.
{"formula": "K2Pb(OH)6", "space_group": "R-3", "property": "point defect", "of": {"defect": "interstitial K"}, "method": {"name": "HSE06 supercell at one k-point, with the atoms held where r²SCAN left them after a search in PBEsol, and corrected for its size", "program": "VASP 6.6.1, with our DFT code for the band gap and the permittivities, and pydefect 0.10.1 for the correction"}, "notes": ["Charges from +1 to −1 were calculated, in a supercell of 105 atoms whose images lie 11.0 Å apart. There, at one mean-value k-point, away from Γ, VASP relaxed seven defect structures with PBEsol, and then, with r²SCAN, the best at each charge that the defect held. A relaxation stops, often at its first step in the second functional, once it is predicted to gain under 4 meV more in the first or 8 meV in the second, and that gain is counted. One that runs out of steps may have up to 50 meV left. The size correction (after Kumagai and Oba) uses a static permittivity of 7.0 to 7.9 by axis.", "VASP then ran HSE06 on three of the defect's structures and on the perfect cell, with the atoms held. Those are the states that were stable in r²SCAN or might become so, and the hybrid hasn't tested any other charge. The valence-band top is the perfect cell's highest level, moved by r²SCAN's step from its k-point to the true top, and the gap of 3.8 eV is HSE06's by our DFT code. These values leave out spin–orbit coupling, which hardly changes the ground state's gap.", "Only its likeliest places were calculated, so a lower one may have been missed. Only the nearest neighbours are listed, so longer bonds may be left out.", "In such a compound of Pb, HSE06's gap may be too wide as well as too narrow, and the levels' depths err with it.", "The remaining notes are on the crystal's structure and ground state.", "The gap in r²SCAN is typically 20 to 30% too narrow, by our tests."], "caution": "Some of these results are doubtful; see the notes after them.", "values": {"host_band_gap_eV": 3.79, "stable_charges": null, "transition_levels": null}, "structure": {"cell": {"a": 6.641, "c": 12.839}, "sites": [["K", "6c", 0, 0, 0.2875], ["Pb", "3a", 0, 0, 0], ["O", "18f", 0.0293, 0.4472, 0.762], ["H", "18f", 0.0018, 0.449, 0.1953]], "relaxed_in": "r²SCAN", "starting_structure": "a calculated one from the Materials Project"}, "ground_state": {"method": "r²SCAN", "program": "our DFT code", "energy_above_hull_meV_per_atom": 0, "magnetic_order": "none"}, "notes_on_the_results": {"notes": ["The study in r²SCAN has these doubts. At a charge of 0 the electron is loosely trapped. In our tests such ones came out up to 1.1 eV deeper than in HSE06, so that charge's energy and levels aren't settled. A charge more negative than 0 would be unusual for this defect, and isn't counted. That charge may be the lowest in mid-gap, so the energy there isn't settled. Whether a charge more negative than 0 is stable isn't known, since that turns on an energy that this method can't give. The hybrid ran only on its structures, so a level beside a charge of −1 isn't settled here either.", "As the Fermi level rises through the gap, the defect's charge seems to go from +1 to −1. (+1/−1) isn't settled: at a charge of 0, the study in r²SCAN, with self-interaction taken out, traps its electron, and the hybrid binds it less than that study does, and by under 0.6 eV if at all, on a structure from that study. Whatever that state's energy, the charges +1 and −1 cross 3.30 eV above the valence-band top and 0.49 eV below the conduction-band bottom, so the donor level is at least that deep. The charge of −1 may not be stable at all, since the state at a charge of 0 may lie lower.", "Counting from the valence-band top, the study from r²SCAN's energies, in the same gap, has (+1/0) at 2.86 eV; (0/−1) unsettled at 3.63 eV. That study's energy at a charge of 0 isn't plain r²SCAN's, whose self-interaction tends to spread a carrier. The trapped electron's energy is taken from its orbital, as calculated in the same structure without that carrier. Not all of that study's levels are settled.", "At a charge of +1, it has 6 H at 2.36 to 2.40 Å, 6 O at 2.48 to 2.53 Å and 2 K at 2.92 to 3.07 Å. At a charge of −1, it has 6 H at 2.39 to 2.47 Å, 6 O at 2.48 to 2.73 Å and 1 K at 2.82 Å, and one K atom has moved 0.9 Å away from it.", "At a charge of −1, HSE06 leaves a force of 0.8 eV/Å, net of any in the perfect cell, on an atom, so that state might gain up to some tenths of an eV by relaxing. With self-interaction taken out, the study in r²SCAN traps an electron 0.93 eV from the conduction-band bottom, at a charge of 0. Methods can differ by half an eV or more on such a carrier, even on one structure.", "At a charge of −1 the defect has more electrons than its kind usually holds. The extra electrons may be trapped on the host's atoms beside it, and no run shows whether they would be lower if trapped far away.", "These further numbers aren't settled. A state at a charge of 0 isn't counted, since a carrier is bound less than in r²SCAN with its self-interaction taken out. If it is counted, then by HSE06's own states, at +1, 0 and −1, the metastable (+1/0) lies 0.19 eV below the conduction-band bottom."], "on_the_method": {"known_error": "This sort of defect wasn't checked systematically, but donors' levels deeper than 0.1 eV were 0.3 eV from measured ones on average, and anion vacancies' 0.5 eV."}}, "run_times": {"this_property": ["Our DFT code, r²SCAN single point (15 atoms, 4×4×4 k-mesh): 5 s on 4 vCPUs (Intel Xeon).", "Our DFT code, HSE06 single point (15 atoms, 4×4×4 k-mesh): 23 s on 16 vCPUs (Intel Xeon).", "Our DFT code, r²SCAN single point with band energies (15 atoms, 5×5×5 k-mesh, bands at 4 k-points): 9 s on 4 vCPUs (Intel Xeon).", "Our DFT code, r²SCAN DFPT Γ-point phonons, permittivity and Born charges with their ground state (15 atoms, 80 k-points, further k-points of its own for the field's response): 22 s on 16 vCPUs (AMD EPYC).", "pydefect, finite-size charge corrections, 16 runs: 2 to 3 s each on 4 vCPUs, summing to 38 s.", "Its runs, timed or not, include those on the perfect crystal, and the semilocal search for the defect's structures."]}}